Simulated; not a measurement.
{"defect": "a vacancy of Si", "passivant": "3 H", "place": "3.4 Å into the Si from interface 1, the (001) interface of Si₀.₅Ge₀.₅ under Si", "stack": "Si₀.₅Ge₀.₅ on Si(001)", "series": ["H at one Si vacancy (at Si143, a vacancy of Si) in a stack of Si₀.₅Ge₀.₅ on Si(001), by the number of passivating atoms"], "model": "The clean cell has 240 atoms and is 12.2 × 12.2 Å in the plane. It repeats 17 Å of Si₀.₅Ge₀.₅ and 16 Å of Si, with no vacuum. The cell is a coherent (001) superlattice of 17 Å of Si₀.₅Ge₀.₅ and 16 Å of Si, with Si's r²SCAN lattice constant in the plane (a = 5.444 Å). The Si₀.₅Ge₀.₅ is compressed by 1.9%. The alloy is quasi-random, with nearly its mean composition in each plane, and its band edges are those of a small cell that was chosen to match larger random ones'. It was built from the ideal lattices, and r²SCAN relaxed its atoms and, with the alloy ordered, its period.", "method": "Plane-wave PAW DFT in our DFT code, with waves that fade out about a cutoff of 510 eV and end at 561, the one k-point (¼, ¼, ¼) and 0.01 eV of Gaussian smearing. The meta-GGA r²SCAN and the screened hybrid HSE06 each relaxed all the atoms, at a fixed lattice. The learned potential PET-MAD, which knows no charge, relaxed 64 starts of the bare defect and 56 with the passivant, and proposed their forms. Rough neutral single points, and then the relaxed states' orbitals, suggested which charges could be stable with the Fermi level between about -0.5 and 1.1 eV on HSE06's scale below. No charge past ±4 was tried, nor past ±2 in a cell that differs from the clean one only by an O atom or an added H. r²SCAN relaxed the likeliest forms, and any that were built by rule, with the charge +2, +1, 0, −1, −2, −3 or −4 when bare and +1, 0 or −1 with the passivant. In each charge that the bare defect or the passivated one held, it also relaxed any new form among the lowest two that another learned potential found from those forms and 32 or more distortions. For the bare and the passivated defect that search had two rounds, whose starts and forms are counted together, repeats included. The second had more and other distortions, and handed up to twice as many forms to r²SCAN. HSE06 relaxed the lowest of them, and further starts. Each charge's lowest state was then solved again with a free spin and a search for lower electronic states. A charge counts only if it stays at the defect, and its periodic images are removed by this study's own solution of Komsa and Pasquarello's model for layered dielectrics. The single points are only of the charges that HSE06 holds. So small a cell can't show a shallow level. A layer's band edges are calculated apart, in the same functional on a k-mesh, and lined up by the potential at its inner atoms. They are the bulk material's, and lack a thin layer's confinement, though a monolayer's are those of the lone sheet. A crystal's have r²SCAN's shift from spin–orbit coupling, which nothing else has, and a glass's lie in the tails of its bands. No energy has vibrations or temperature.", "known_errors": "Against 10 measured activation energies of H₂'s reaction with dangling bonds and of the H's loss, with zero-point terms, HSE06 was 0.35 eV off on average (16% of their size). That missed our marks, but beat predicting no change between like cases. The others' mean misses were: HISS 0.36 eV (17%), r²SCAN 0.39 eV (18%). At the Si and Ge of a channel, its barriers counted from H₂ in the gas were on average 0.33 eV too low (21%), and its energies to free an H atom 0.48 eV too high (18%). Some of the measured barriers count from H₂ dissolved in the oxide, which could move that first error by 0.1 eV (6%) either way. Those are all in Si, SiGe, SiC or SiO₂, and no other material's, passivant's or step's energy was checked. r²SCAN's anharmonic X–H stretches were on average 2.6% from 12 measured ones, some of them on free surfaces. That failed our check, as it did no better between like cases than predicting no change. Against 10 measured levels of dangling bonds at Si and SiC under SiO₂, HSE06 was 0.58 eV off on average (28% of the gap). That failed our check, as it did no better between like cases than predicting no change. On Si its +1/0 levels were on average 0.31 eV too low (28%), and its 0/−1 levels 0.13 eV too high (12%). On SiC those of a C adatom over a second-layer C, which may not be the measured centre, were 2.01 eV too high (62%). Against 46 measured levels of main-group defects in bulk crystals, placed in the middle of such stacks' channels, HSE06 gave a value for 43, and was 0.13 eV off on average (7% of the gap). That missed our marks, but beat predicting no change between like cases. Against 24 measured levels of transition metals placed likewise, HSE06 was 0.18 eV off on average (13% of the gap). That passed our check. Against 7 measured valence offsets of heterojunctions, HSE06 was 0.12 eV off on average (23% of their size). That missed our marks, but beat predicting no change between like cases. HSE06's isotropic hyperfine couplings were a median of 22% from 9 measured ones. That missed our marks, but beat predicting no change between like cases. This stack's HSE06 barrier for holes from Si₀.₅Ge₀.₅ into Si, as a mean over its interfaces, is 0.15 eV (42%) over one laboratory's measurement. A 4×4 k-mesh moved r²SCAN's formation energies of seven defects by up to 0.03 eV (about 1%) in a stack on Si that is 12 Å wide, and a Si vacancy's by 0.18 eV (about 5%) in one of 11 Å. The search for forms had one round unless the method says two, and it can miss a lower one, above all in a glass. After one round, a harder search put some charge over 0.1 eV lower in r²SCAN in 18 of 70 random defects, by 0.55 eV on average (19% of those formation energies) and up to 1.3. After two, a third round did so in 8 of 50 others, by 0.47 eV on average (23% of those formation energies) and up to 1.0. A state with fewer than two unpaired electrons had our DFT code's light search for lower electronic states, and its standard one lowered none of 180 such states. In 139 defects, VASP's r²SCAN levels on the same structures differed by 0.02 eV on average (0.8% of the first layer's HSE06 gap). In 73 cases drawn at random, a wider search from another seed found a passivated form over 0.1 eV lower in r²SCAN for 21, by up to 3.44 eV (74% of its binding energy). In 69 cases, VASP's r²SCAN binding energy on the same structures differed by 0.03 eV on average (0.5%).", "notes": ["The lone interstitial: In HSE06's charge +1 it brings the new bonds Si190–H241 and Si192–H241. In HSE06's charge −1 it brings the new bond Si183–H241.", "In HSE06 the conduction band of Si reaches into the gap of Si₀.₅Ge₀.₅, to 0.61 eV, so a level or a Fermi level over that lies in that band.", "At a level outside the gap of Si₀.₅Ge₀.₅, one of the two charges would in time give its carrier to those bands. It stays at the defect here, since this thin cell's gap is wider or its own atoms hold it.", "Bare: In HSE06's charge −1 a neighbouring Si has moved into the vacant site and left its own, which makes another defect. So a level between such a charge and another joins two different defects."], "conventions": "Edges, levels and orbitals count from each functional's own valence edge of Si₀.₅Ge₀.₅, where that layer comes nearest to the bare defect, though a lone interstitial inside that layer counts from the edge at its own place. A built-in field makes that edge vary with depth, which moves any energy that changes the charge. A binding energy is what it takes to remove the passivant, and a reaction energy is negative where passivation gives energy off. An energy at an edge or at mid-gap has the Fermi level there in Si₀.₅Ge₀.₅, and each defect in its lowest held charge. Atoms keep their numbers in the clean stack, added ones follow those, and z runs across the layers. Each near atom is at its periodic image nearest the defect, so a bond may cross the cell's edge. An IAO charge is an atom's charge in our DFT code's intrinsic atomic orbitals.", "band_edges_eV": {"HSE06": {"Si₀.₅Ge₀.₅": {"valence": 0.0, "conduction": 0.73}, "Si": {"valence": -0.51, "conduction": 0.61}}, "HISS": {"Si₀.₅Ge₀.₅": {"valence": 0.0, "conduction": 0.98}, "Si": {"valence": -0.55, "conduction": 0.86}}, "TASK": {"Si₀.₅Ge₀.₅": {"valence": 0.0, "conduction": 0.72}, "Si": {"valence": -0.49, "conduction": 0.51}}, "r²SCAN": {"Si₀.₅Ge₀.₅": {"valence": 0.0, "conduction": 0.42}, "Si": {"valence": -0.48, "conduction": 0.28}}, "G₀W₀ from HSE06, in the bulk crystal, on HSE06's scale, with no like correction to the defect's levels": {"known_error": "G₀W₀'s edges aren't shown to be better than the hybrids'. It has no vertex terms or vibrations, its gap of Si is 1.41 eV, or 26% over the 1.12 measured at room temperature, and a start from r²SCAN made seven crystals' gaps 6 to 15% narrower.", "Si₀.₅Ge₀.₅": {"valence": -0.55, "conduction": 0.42}, "Si": {"valence": -1.06, "conduction": 0.35}}}, "binding_energy_eV": {"against 3 free H atoms": {"with both in charge +1": {"HSE06": 9.04, "HISS": 9.54, "r²SCAN": 9.06}, "with both in charge 0": {"HSE06": 9.01, "HISS": 9.75, "r²SCAN": 9.13}, "with both in charge −1": {"HSE06": 8.83, "HISS": 9.42, "r²SCAN": 8.91}, "at the valence edge": {"HSE06": 9.01, "HISS": 9.75, "r²SCAN": 9.13}, "at mid-gap": {"HSE06": 8.85, "HISS": 9.63, "r²SCAN": 8.89}, "at the conduction edge": {"HSE06": 8.43, "HISS": 9.07, "r²SCAN": 8.65}}, "against 3 separate atoms of interstitial H, as found at one place 6.8 Å into the Si": {"at the valence edge, where HSE06 gives that the charge +1": {"HSE06": 6.37, "r²SCAN": 6.79}, "at mid-gap, where HSE06 gives that the charge −1": {"HSE06": 6.7, "r²SCAN": 6.34}, "at the conduction edge, where HSE06 gives that the charge −1": {"HSE06": 5.19, "r²SCAN": 5.48}}}, "reaction_energy_at_mid-gap_eV": {"exchanging atoms with H₂ molecules": {"HSE06": -2.05, "HISS": -2.84, "r²SCAN": -1.89}}, "effect on the gap of Si₀.₅Ge₀.₅": {"bare, it has a deep level in the gap; with the passivant, it has a deep level in the gap": ["HSE06", "HISS", "TASK", "r²SCAN"]}, "lowest_held_charges_as_the_Fermi_level_rises_through_that_gap": {"bare": {"HSE06": ["0", "−1", "−2"], "HISS": ["0", "−1", "−2"], "TASK": ["0", "−1", "−2"], "r²SCAN": ["0", "−1", "−2"]}, "passivated": {"HSE06": ["0", "−1"], "HISS": ["0", "−1"], "TASK": ["0", "−1"], "r²SCAN": ["0", "−1"]}}, "charge_transition_levels_eV": {"bare": {"+2/+1": {"HSE06": -0.41, "HISS": -0.34, "TASK": -0.49, "r²SCAN": -0.45}, "+1/0": {"HSE06": -0.31, "HISS": -0.04, "TASK": -0.38, "r²SCAN": -0.33}, "0/−1": {"HSE06": 0.23, "HISS": 0.37, "TASK": 0.09, "r²SCAN": 0.02}, "−1/−2": {"HSE06": 0.34, "HISS": 0.63, "TASK": 0.19, "r²SCAN": 0.16}}, "passivated": {"+1/0": {"HSE06": -0.29, "HISS": -0.25, "TASK": -0.42, "r²SCAN": -0.41}, "0/−1": {"HSE06": 0.41, "HISS": 0.7, "TASK": 0.4, "r²SCAN": 0.24}}}, "agreement_of_the_functionals": {"spread_of_the_binding_energy_at_mid-gap": "0.78 eV, or 9% of HSE06's binding energy", "all_give_the_reaction_with_the_elements_one_sign": true}, "bare_at_mid-gap_in_HSE06": [{"charge": "−2", "net_spin_moment_mu_B": 0, "atoms": [{"atom": "Si158", "bonds_angstrom": {"Si147": 2.358, "Si168": 2.36, "Si162": 2.436, "Si138": 2.618}, "bond_angles_degrees": [101.0, 101.7, 107.0, 107.1, 107.6, 130.8], "iao_charge": -0.09, "iao_charge_in_the_clean_stack": 0.0}, {"atom": "Si138", "bonds_angstrom": {"Si158": 2.618, "Si123": 2.628, "Si128": 2.63, "Si153": 2.639}, "bond_angles_degrees": [84.7, 85.2, 94.7, 95.5, 178.7, 179.8], "iao_charge": 0.11, "iao_charge_in_the_clean_stack": 0.0}, {"atom": "Si133", "bonds_angstrom": {"Si126": 2.352, "Si122": 2.358, "Si150": 2.424}, "bond_angles_degrees": [100.1, 100.7, 108.2], "iao_charge": -0.11, "iao_charge_in_the_clean_stack": 0.0}, {"atom": "Si153", "bonds_angstrom": {"Si146": 2.358, "Si163": 2.361, "Si166": 2.425, "Si138": 2.639}, "bond_angles_degrees": [99.9, 101.3, 106.6, 107.9, 107.9, 131.5], "iao_charge": -0.1, "iao_charge_in_the_clean_stack": 0.0}, {"atom": "Si148", "bonds_angstrom": {"Si159": 2.355, "Si155": 2.358, "Si131": 2.425}, "bond_angles_degrees": [99.7, 100.5, 107.9], "iao_charge": -0.12, "iao_charge_in_the_clean_stack": 0.0}], "distances_across_the_defect_angstrom": {"Si158–Si138": 2.62, "Si138–Si153": 2.64, "Si138–Si133": 2.66, "Si133–Si153": 3.55, "Si158–Si133": 3.56, "Si158–Si153": 3.56}, "new_bonds_angstrom": {"Si138–Si153": 2.64, "Si138–Si158": 2.62}, "broken_bonds_angstrom": {"Si138–Si148": 2.67}, "largest_move_of_a_host_atom_angstrom": {"within 5 Å": 1.19, "beyond": 0.26}, "localised_orbitals": [{"eV": 0.17, "spin": "both", "filling": 1.0, "share_on_the_near_atoms": 0.53, "largest_shares": {"Si158": 0.11, "Si123": 0.11, "Si138": 0.05, "Si153": 0.05}}, {"eV": 0.22, "spin": "both", "filling": 1.0, "share_on_the_near_atoms": 0.5, "largest_shares": {"Si148": 0.1, "Si133": 0.1, "Si128": 0.07, "Si153": 0.07}}], "included_correction_for_periodic_images_eV": 0.17}], "passivated_in_HSE06": [{"charge": "+1", "net_spin_moment_mu_B": 0, "atoms": [{"atom": "H241", "bonds_angstrom": {"Si158": 1.482}, "iao_charge": -0.1}, {"atom": "H242", "bonds_angstrom": {"Si138": 1.482}, "iao_charge": -0.09}, {"atom": "H243", "bonds_angstrom": {"Si153": 1.481}, "iao_charge": -0.1}, {"atom": "Si158", "bonds_angstrom": {"H241": 1.482, "Si162": 2.335, "Si147": 2.336, "Si168": 2.355}, "bond_angles_degrees": [104.0, 104.1, 111.1, 111.2, 111.4, 114.7], "iao_charge": 0.1, "iao_charge_in_the_clean_stack": 0.0}, {"atom": "Si138", "bonds_angstrom": {"H242": 1.482, "Si128": 2.331, "Si123": 2.335, "Si148": 2.355}, "bond_angles_degrees": [103.9, 104.5, 110.4, 111.4, 111.8, 114.3], "iao_charge": 0.1, "iao_charge_in_the_clean_stack": 0.0}, {"atom": "Si133", "bonds_angstrom": {"Si126": 2.307, "Si150": 2.321, "Si122": 2.323}, "bond_angles_degrees": [117.1, 117.5, 117.6], "iao_charge": 0.19, "iao_charge_in_the_clean_stack": 0.0}, {"atom": "Si153", "bonds_angstrom": {"H243": 1.481, "Si146": 2.335, "Si166": 2.337, "Si163": 2.355}, "bond_angles_degrees": [103.8, 104.5, 111.2, 111.3, 111.4, 114.2], "iao_charge": 0.1, "iao_charge_in_the_clean_stack": 0.0}], "distances_across_the_defect_angstrom": {"Si158–Si153": 4.15, "Si138–Si153": 4.15, "Si158–Si138": 4.15, "Si138–Si133": 4.25, "Si133–Si153": 4.25, "Si158–Si133": 4.25}, "new_bonds_angstrom": {"Si138–H242": 1.48, "Si153–H243": 1.48, "Si158–H241": 1.48}, "largest_move_of_a_host_atom_angstrom": {"within 5 Å": 0.37, "beyond": 0.06}, "localised_orbitals": [{"eV": -0.04, "spin": "both", "filling": 0.0, "share_on_the_near_atoms": 0.59, "largest_shares": {"Si133": 0.34}}], "included_correction_for_periodic_images_eV": 0.05}, {"charge": "0", "net_spin_moment_mu_B": 1, "atoms": [{"atom": "H241", "bonds_angstrom": {"Si158": 1.479}, "iao_charge": -0.09}, {"atom": "H242", "bonds_angstrom": {"Si133": 1.48}, "iao_charge": -0.09}, {"atom": "H243", "bonds_angstrom": {"Si153": 1.48}, "iao_charge": -0.09}, {"atom": "Si158", "bonds_angstrom": {"H241": 1.479, "Si168": 2.336, "Si147": 2.338, "Si162": 2.35}, "bond_angles_degrees": [103.5, 104.7, 110.5, 111.8, 111.9, 113.7], "iao_charge": 0.1, "iao_charge_in_the_clean_stack": 0.0}, {"atom": "Si138", "bonds_angstrom": {"Si128": 2.331, "Si123": 2.333, "Si148": 2.335}, "bond_angles_degrees": [111.3, 112.0, 112.6], "iao_charge": -0.03, "iao_charge_in_the_clean_stack": 0.0}, {"atom": "Si133", "bonds_angstrom": {"H242": 1.48, "Si126": 2.334, "Si122": 2.337, "Si150": 2.349}, "bond_angles_degrees": [102.8, 105.2, 110.7, 111.4, 112.0, 114.2], "iao_charge": 0.1, "iao_charge_in_the_clean_stack": 0.0}, {"atom": "Si153", "bonds_angstrom": {"H243": 1.48, "Si146": 2.336, "Si163": 2.338, "Si166": 2.35}, "bond_angles_degrees": [104.0, 105.2, 110.2, 111.5, 111.8, 113.6], "iao_charge": 0.1, "iao_charge_in_the_clean_stack": 0.0}], "distances_across_the_defect_angstrom": {"Si138–Si153": 4.03, "Si158–Si138": 4.03, "Si138–Si133": 4.04, "Si158–Si153": 4.15, "Si158–Si133": 4.15, "Si133–Si153": 4.16}, "new_bonds_angstrom": {"Si133–H242": 1.48, "Si153–H243": 1.48, "Si158–H241": 1.48}, "largest_move_of_a_host_atom_angstrom": {"within 5 Å": 0.18, "beyond": 0.05}, "hirshfeld_spins": {"Si138": 0.49}, "hyperfine_couplings_MHz": [{"atom": "Si138", "isotope": "Si-29", "isotropic": -280.6, "principal_values": [-411.2, -215.4, -215.3]}, {"atom": "Si131", "isotope": "Si-29", "isotropic": -33.0, "principal_values": [-42.6, -28.8, -27.7]}, {"atom": "Ge119", "isotope": "Ge-73", "isotropic": -14.3, "principal_values": [-18.7, -12.4, -11.9]}, {"atom": "Si158", "isotope": "Si-29", "isotropic": -10.9, "principal_values": [-14.4, -9.3, -8.9]}], "localised_orbitals": [{"eV": 0.72, "spin": "down", "filling": 0.0, "share_on_the_near_atoms": 0.51, "largest_shares": {"Si138": 0.25}}], "included_correction_for_periodic_images_eV": 0.0, "near_atoms_angstrom": {"H241": [0.55, -0.74, 0.48], "H242": [-0.59, -0.26, -0.83], "H243": [-0.07, 0.96, 0.44], "Si158": [0.8, -1.9, 1.36], "Si133": [-1.83, -0.61, -1.57], "Si153": [-0.51, 2.03, 1.36], "Si138": [2.0, 0.69, -1.49], "Si162": [-1.1, -2.38, 2.65], "Si150": [-3.56, -1.15, -0.09], "Si166": [-2.33, 1.29, 2.65], "Si126": [-2.34, 1.29, -2.83], "Si147": [1.34, -3.65, -0.09], "Si168": [2.59, -1.19, 2.69], "Si163": [1.34, 2.52, 2.69], "Si122": [-1.17, -2.45, -2.85], "Si146": [-1.12, 3.78, -0.07], "Si123": [1.28, 2.48, -2.79], "Si128": [2.55, -1.17, -2.79], "Si148": [3.75, 1.26, -0.06], "Si155": [4.38, -0.57, 1.28], "Si159": [3.15, 3.09, 1.29], "Ge118": [0.71, -1.81, -4.18], "Si134": [0.71, 4.33, -1.45]}}, {"charge": "−1", "net_spin_moment_mu_B": 0, "atoms": [{"atom": "H241", "bonds_angstrom": {"Si158": 1.477}, "iao_charge": -0.07}, {"atom": "H242", "bonds_angstrom": {"Si138": 1.478}, "iao_charge": -0.07}, {"atom": "H243", "bonds_angstrom": {"Si153": 1.48}, "iao_charge": -0.07}, {"atom": "Si158", "bonds_angstrom": {"H241": 1.477, "Si162": 2.338, "Si147": 2.34, "Si168": 2.342}, "bond_angles_degrees": [103.8, 104.8, 109.6, 112.6, 112.6, 112.7], "iao_charge": 0.1, "iao_charge_in_the_clean_stack": 0.0}, {"atom": "Si138", "bonds_angstrom": {"H242": 1.478, "Si128": 2.337, "Si123": 2.34, "Si148": 2.343}, "bond_angles_degrees": [104.3, 104.5, 110.2, 111.6, 112.6, 113.0], "iao_charge": 0.09, "iao_charge_in_the_clean_stack": 0.0}, {"atom": "Si133", "bonds_angstrom": {"Si122": 2.344, "Si126": 2.345, "Si150": 2.348}, "bond_angles_degrees": [103.5, 103.9, 104.3], "iao_charge": -0.29, "iao_charge_in_the_clean_stack": 0.0}, {"atom": "Si153", "bonds_angstrom": {"H243": 1.48, "Si146": 2.338, "Si166": 2.34, "Si163": 2.342}, "bond_angles_degrees": [103.8, 104.2, 111.0, 112.2, 112.3, 112.7], "iao_charge": 0.09, "iao_charge_in_the_clean_stack": 0.0}], "distances_across_the_defect_angstrom": {"Si158–Si133": 3.8, "Si138–Si133": 3.82, "Si133–Si153": 3.83, "Si138–Si153": 4.12, "Si158–Si138": 4.12, "Si158–Si153": 4.13}, "new_bonds_angstrom": {"Si138–H242": 1.48, "Si153–H243": 1.48, "Si158–H241": 1.48}, "largest_move_of_a_host_atom_angstrom": {"within 5 Å": 0.21, "beyond": 0.04}, "localised_orbitals": [{"eV": 0.14, "spin": "both", "filling": 1.0, "share_on_the_near_atoms": 0.63, "largest_shares": {"Si133": 0.29, "Si122": 0.05, "Si126": 0.05, "Si150": 0.05}}], "included_correction_for_periodic_images_eV": 0.02}], "hydrogen's_vibrations_in_r²SCAN": {"charge": "0", "stretches_with_only_that_bond's_atoms_moving_per_cm": [{"bond": "Si153–H243", "length_angstrom": 1.478, "with_H": {"harmonic": 2226, "anharmonic_fundamental": 2143}, "with_D": {"harmonic": 1602, "anharmonic_fundamental": 1559}}], "harmonic_modes_of_its_H_with_all_other_atoms_held_per_cm": [492, 495, 522, 588, 644, 647, 2172, 2176, 2225], "their_zero_point_energy_eV": {"H": 0.617, "D": 0.437}}, "higher_forms_with_the_passivant": {"charge +1": {"r²SCAN": [{"eV_higher": 0.09, "net_spin_moment_mu_B": 0, "new_bonds_angstrom": {"Si133–H242": 1.49, "Si138–H241": 1.48, "Si153–H243": 1.48}}]}, "charge 0": {"r²SCAN": [{"eV_higher": 0.03, "net_spin_moment_mu_B": 1, "new_bonds_angstrom": {"Si133–H243": 1.48, "Si138–H242": 1.48, "Si158–H241": 1.48}}]}}, "run_times": ["r²SCAN relaxation in our DFT code, 40 runs (239 to 240 atoms): 43 to 2,230 s each on 16 vCPUs (AMD EPYC, AMD EPYC 9755, Intel Xeon, Intel Xeon 6975P-C).", "search of the defect's forms with the learned potential PET-MAD, 6 runs (239 to 242 atoms): 220 to 340 s each on 16 vCPUs (AMD EPYC, Intel Xeon).", "r²SCAN single point with a search for lower states in our DFT code, 6 runs (239 to 240 atoms): 144 to 805 s each on 16 vCPUs (AMD EPYC, AMD EPYC 9755, Intel Xeon).", "r²SCAN rough single points on the proposed forms in our DFT code, 18 runs (239 to 242 atoms): 28 to 629 s each on 16 vCPUs (AMD EPYC, AMD EPYC 9755, Intel Xeon, Intel Xeon 6975P-C, Intel Xeon Platinum 8488C).", "relaxations with a learned potential, and not DFT, 22 runs (239 to 242 atoms): 5 to 15 s each on one shared H100.", "r²SCAN relaxation in our DFT code, 86 runs (239 to 242 atoms): 10 to 59 s each on one H100.", "HSE06 relaxation in our DFT code (240 atoms): 14 s on one H200.", "HSE06 single point with a search for lower states in our DFT code (240 atoms): 37 s on one H200.", "HSE06 relaxation in our DFT code, 20 runs (239 to 242 atoms): 16 to 39 s each on one H100.", "HSE06 single point with a search for lower states in our DFT code, 11 runs (239 to 242 atoms): 41 to 58 s each on one H100.", "HISS single point with a search for lower states in our DFT code, 9 runs (239 to 242 atoms): 56 to 103 s each on one H100.", "TASK single point with a search for lower states in our DFT code, 8 runs (239 to 242 atoms): 13 to 28 s each on one H100.", "TASK single point with a search for lower states in our DFT code (240 atoms): 131 s on 16 vCPUs (AMD EPYC).", "r²SCAN single point with a search for lower states in our DFT code, 6 runs (241 to 242 atoms): 12 to 33 s each on one H100.", "r²SCAN displacements of hydrogen in our DFT code (242 atoms): 2,986 s on 16 vCPUs (Intel Xeon 6975P-C)."]}